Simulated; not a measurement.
{"formula": "Co2VGa", "space_group": "Fm-3m", "property": "relaxed structure and ground state", "method": {"name": "BEEF-vdW", "program": "VASP 6.6.1", "in_general": "The crystal is relaxed with density functional theory in VASP, a plane-wave PAW code, using BEEF-vdW, a nonlocal van der Waals functional that was trained on molecules, solids and surfaces, with spin. DFT starts from a learned potential's guess (PET-MAD or PET-OMat) where that lies near the starting structure, and from the starting structure too where the guess goes far. A few collinear magnetic orders are tried wherever a moment survives, and the relaxation keeps the starting symmetry unless such an order lowers it. All this is at 0 K, for perfectly ordered crystals, without zero-point energy, spin–orbit coupling or a Hubbard U. VASP gives the energies, forces and stresses, and our own optimiser moves the atoms and the cell, with the stress corrected for the finite cutoff."}, "values": {"volume_Å3_per_atom": 12.1, "density_g_per_cm3": 8.18, "formation_energy_eV_per_atom": -0.274, "band_gap_eV": 0.0, "magnetic_order": "ferromagnetic", "net_spin_moment_μB_per_formula_unit": 2.0, "largest_atomic_spin_moment_μB": 0.99}, "structure": {"cell": {"a": 5.785}, "sites": [["Co", "8c", 0.25, 0.25, 0.25], ["V", "4a", 0, 0, 0], ["Ga", "4b", 0.5, 0.5, 0.5]], "relaxed_in": "BEEF-vdW", "starting_structure": "a measured one from the Crystallography Open Database", "before_relaxation": {"space_group": "Fm-3m", "cell": {"a": 5.782}, "sites": [["Co", "8c", 0.25, 0.25, 0.25], ["V", "4a", 0, 0, 0], ["Ga", "4b", 0.5, 0.5, 0.5]]}}, "measured": ["Measured at an unlisted temperature: a = 5.782 Å (Dopovidi Akademii Nauk Ukrains'koi RSR, page 1329, 1962; COD 1524871). The relaxed volume is 0.2% larger."], "notes_on_the_results": {"notes": ["Relaxed Co₂VGa: space group Fm-3m, 4 atoms in the primitive cell, 12.10 Å³ per atom, 8.18 g/cm³", "Neighbours: Co has 4 V at 2.51 Å, 4 Ga at 2.51 Å and 6 Co at 2.89 Å. V has 8 Co at 2.51 Å and 6 Ga at 2.89 Å. Ga has 8 Co at 2.51 Å and 6 V at 2.89 Å.", "Formation energy: −0.274 eV per atom, from ferromagnetic hcp Co (space group P6_3/mmc), bcc V (space group Im-3m) and α-Ga (space group Cmce).", "Magnetism: ferromagnetic, with a net moment of 2.00 μB per formula unit (μ₀M = 0.481 T). The moments within atomic spheres, whose radii are about 0.4 of each atom's shortest bond and so grow with it, are Co 0.99, V 0.13 μB.", "This is the lowest state found from eight collinear starts. On the structure relaxed from parallel spins, rougher runs with fewer k-points give the states these energies in meV per Co, by the share of Co–Co pairs that are opposed: parallel, 0; 1/6 at 2.89 Å, +47; 1/3 at 2.89 Å, +81; half at 2.89 Å, +81; all at 2.89 Å (0.3 μB on Co), +151. With each relaxed and with the full k-points, the best other state of short period lies 65 meV per Co higher. An order that turns over less often, as with two layers up and two down, or unevenly, as with one spin in four, lies closer to parallel spins, at +47 meV per Co in the rougher runs, but isn't counted as the best other state. The list leaves out further states, from +82 up.", "Band gap (BEEF-vdW): none, so it is a metal. The density of states at the Fermi level, averaged over about 0.1 eV, is 0.38 per eV per atom. Its spin polarisation is 99%, in favour of the majority spin. It is a half-metal: the minority spin has a gap of 0.20 eV, with the Fermi level 0.12 eV above the gap's lower edge."]}, "run_times": {"this_calculation": ["VASP, BEEF-vdW single point, 9 runs: from 23 s (4 atoms, 8×8×8 k-mesh, light settings) to 3.3 min (8 atoms, 490 k-points, spin-polarised) on 16 vCPUs (AMD EPYC), summing to 14 min.", "VASP, BEEF-vdW single point (16 atoms, 128 k-points, spin-polarised, light settings): 4.5 min on 32 vCPUs (AMD EPYC).", "The learned potential PET-OMat, finite-difference Hessian to precondition DFT's relaxation, 5 runs: from 9 s to 11 s (both of those: 8 atoms) on 4 vCPUs (AMD EPYC), summing to 52 s.", "VASP, BEEF-vdW relaxation, 5 runs (spin-polarised): from 3.5 min (4 atoms, 13×13×13 k-mesh, 3 steps) to 12 min (8 atoms, 192 k-points, 6 steps) on 16 vCPUs, summing to 34 min.", "VASP, BEEF-vdW single point with band energies (4 atoms, 13×13×13 k-mesh, bands at 113 k-points, spin-polarised): 8.3 min on 16 vCPUs (AMD EPYC).", "Together these used 17 vCPU-hours."]}}